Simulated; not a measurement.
{"formula": "Rb4Pu3SbTe8", "space_group": "R-3m", "property": "Bader charges", "method": {"name": "r²SCAN+rVV10, with Bader's analysis of the density", "program": "our DFT code", "known_error": "In our tests on over 100 crystals, our DFT code's and VASP's mean charges of an element differed by 0.01 e in the median, and by about 0.3 e at most, in perchlorates, where our DFT code's match a calculation with all the electrons."}, "notes": ["Sites are numbered by element in the order of the structure's list, and are given only where an element's atoms differ by 0.05 e or more.", "A Bader charge is not an oxidation state: in a salt it's usually smaller, and in an alloy it also counts how the atoms share the space.", "Our own script averages the atoms' charges, and gives any maximum of the density on a bond between two like atoms of a non-metal or metalloid to those atoms.", "The values leave out spin–orbit coupling.", "The remaining notes are on the crystal's structure and ground state.", "A partly filled 5f shell has several states in r²SCAN, and a calculation can end in one that is up to 0.1 eV per atom above the lowest, with another gap and another ranking of the magnetic orders.", "With moments on an open 5f shell, the gap in r²SCAN+rVV10 was typically one to two thirds of HSE06's in our tests, both without spin–orbit coupling, which may narrow them.", "With spin–orbit coupling a gap in r²SCAN+rVV10 is usually too narrow, so it needn't be nearer the real one than the gap without.", "r²SCAN+rVV10 can choose the wrong magnetic order, or give one to a crystal that really has none."], "caution": "The crystal's structure or ground state is in some doubt; see the notes after the results.", "structure": {"cell": {"a": 9.18, "c": 25.116}, "sites": [["Rb", "3a", 0, 0, 0], ["Rb", "9e", 0.5, 0, 0], ["Pu", "9d", 0.5, 0, 0.5], ["Sb", "3b", 0, 0, 0.5], ["Te", "6c", 0, 0, 0.2351], ["Te", "18h", 0.1643, 0.8357, 0.5671]], "relaxed_in": "r²SCAN+rVV10", "starting_structure": "a calculated one from the Alexandria database"}, "values": {"mean_charges_e": {"Rb": 0.78, "Pu": 1.61, "Sb": 0.76, "Te": -1.09}, "charges_of_unlike_sites_e": {"Te1": -1.2, "Te2": -1.05}, "mean_basin_volumes_Å3": {"Rb": 30.1, "Pu": 23.7, "Sb": 25.8, "Te": 49.2}}, "ground_state": {"method": "r²SCAN+rVV10", "program": "our DFT code", "energy_above_hull_meV_per_atom": 0, "magnetic_order": "ferromagnetic", "kind_of_order_is_decided_in_this_method": false}, "notes_on_the_results": {"notes": ["The remaining notes are on the crystal's structure and ground state.", "The ground state's moments on plutonium are the spins alone, without the orbital moments that spin–orbit coupling brings. The real moments on plutonium, and their order, may be quite different, or they may vanish.", "The magnetic order is undecided, since the lowest states are too close to rank with confidence."]}, "run_times": {"this_property": ["Our DFT code, r²SCAN+rVV10 single point with Bader charges (16 atoms, 4×4×4 k-mesh, spin-polarised): 65 s on 16 vCPUs (Intel Xeon)."]}}